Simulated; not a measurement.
{"formula": "TlAuH2Cl8", "space_group": "P-1", "property": "effective masses", "method": {"name": "r²SCAN+rVV10 without spin–orbit coupling or phonons, as the bare bands' conductivity masses, averaged over each edge's carriers at 300 K", "program": "The DFT code and BoltzTraP2 26.3.1"}, "notes": ["A carrier's mass is the harmonic mean over directions.", "The distance to the next band is the least at one k-point, among the states within 0.1 eV of the edge.", "Spin–orbit coupling on its heavy atoms can change the masses markedly.", "Values are capped at 50 mₑ. A heavier mass is only rough, and the interpolation's noise can make it far too light.", "Coordinates of k are in the reciprocal axes of the conventional cell.", "The remaining notes are on the crystal's structure and ground state.", "In our tests on compounds of Rh, Ir, Pd, Pt or Au with oxygen or a halogen, the gap in r²SCAN+rVV10 was typically 30 to 50% narrower than HSE06's, which may itself be too wide."], "caution": "Some of these results are doubtful; see the notes after them.", "structure": {"cell": {"a": 6.655, "b": 6.68, "c": 7.605, "alpha": 66.6, "beta": 88.78, "gamma": 73.4}, "sites": [["Tl", "1a", 0, 0, 0], ["Au", "1g", 0, 0.5, 0.5], ["H", "2i", 0.3873, 0.9983, 0.749], ["Cl", "2i", 0.0619, 0.4271, 0.8198], ["Cl", "2i", 0.1398, 0.9675, 0.298], ["Cl", "2i", 0.3431, 0.288, 0.5077], ["Cl", "2i", 0.4096, 0.8086, 0.9096]], "relaxed_in": "r²SCAN+rVV10", "starting_structure": "a calculated one from the Alexandria database"}, "values": {"electron_mass_mₑ": 2.2, "electron_masses_by_direction_mₑ": {"at 4° from c": 0.81, "at 22° from [1−10]": 9.8, "at 16° from [110]": "over 50"}, "electron_density_of_states_mass_mₑ": 6.9, "effective_density_of_conduction_states_at_300_K_per_cm3": 4.6e+20, "conduction_bottom_at": "zone-boundary point k = (0.5, 0.5, 0)", "distance_to_the_next_conduction_band_eV": 0.74, "hole_mass_mₑ": 3.9, "hole_masses_by_direction_mₑ": {"at 10° from the normal to the bc plane": 2.1, "at 9° from b": 3.7, "at 5° from the normal to the ab plane": 42}, "hole_density_of_states_mass_mₑ": 4.1, "effective_density_of_valence_states_at_300_K_per_cm3": 2.1e+20, "valence_top_at": "zone-boundary point k = (0.5, 0, 0)", "distance_to_the_next_valence_band_eV": 0.17}, "ground_state": {"method": "r²SCAN+rVV10", "program": "dft", "energy_above_hull_meV_per_atom": 10, "magnetic_order": "none"}, "notes_on_the_results": {"notes": ["Electrons, whose edge lies at the zone-boundary point k = (0.5, 0.5, 0): 0.81 mₑ at 4° from c, 9.78 at 22° from [1−10] and 250 at 16° from [110], with a harmonic mean of 2.24. Their density-of-states mass, with all bands and valleys, is 6.91 mₑ. At the edge's own wavevector, the next band lies 0.90 eV higher. Among the states within 0.1 eV of the edge, that vertical distance falls to about 0.74 eV."], "on_the_method": {"known_error": "We have no test on bands as narrow as its holes', whose masses depend strongly on the functional, and whose real carriers often hop as small polarons."}}, "run_times": {"this_property": ["r²SCAN+rVV10 single point with band energies, 5 runs (12 atoms, 36 k-points): from 13 s (bands at 106 k-points) to 17 s (bands at 295 k-points) on 16 vCPUs (Intel Xeon), summing to 76 s.", "r²SCAN+rVV10 single point with band energies (12 atoms, 36 k-points, bands at 1 k-point): 16 s on 4 vCPUs (Intel Xeon).", "BoltzTraP2, band interpolation and Boltzmann transport (12 atoms, 5 bands, 633 irreducible k-points): 7 s on 4 vCPUs (AMD EPYC).", "Together these used 22 vCPU-minutes."]}}